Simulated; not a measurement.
{"formula": "Co5NiIr6", "space_group": "Immm", "property": "plasma frequency and Fermi velocity", "method": {"name": "r²SCAN", "program": "The DFT code and BoltzTraP2 26.3.1", "known_error": "In our tests on 28 metals, its plasma frequencies missed the measured ones by 13% in the median and were mostly too high, most of all in the magnets Fe and FeSn, at 1.7 and 2.6 times the measured."}, "notes": ["BoltzTraP2 interpolated the bands from 5646 irreducible k-points. The sums over the Fermi surface are at 300 K, without spin–orbit coupling. The plasma frequency is Drude's, unscreened. All electrons are taken to have one mean free path λ, which isn't calculated. Correlations that make electrons heavier are left out.", "These are the figures of the magnetic order that is given, and can change much with that order.", "The remaining notes are on the crystal's structure and ground state.", "r²SCAN puts the magnetic metals Cr, Fe and Co too low in energy beside many of their compounds, so one that has been made can seem unstable, most of all where that element is among its competing phases.", "r²SCAN can give a metal moments that are too large, or that the real one lacks, and can choose the wrong order."], "structure": {"cell": {"a": 3.786, "b": 7.048, "c": 11.366}, "sites": [["Co", "2a", 0, 0, 0], ["Co", "4i", 0, 0, 0.3302], ["Co", "4j", 0.5, 0, 0.1669], ["Ni", "2d", 0.5, 0, 0.5], ["Ir", "4h", 0, 0.2487, 0.5], ["Ir", "8l", 0, 0.2507, 0.1661]], "relaxed_in": "r²SCAN", "starting_structure": "a calculated one from the Alexandria database"}, "values": {"plasma_frequency_eV": 4.37, "rms_fermi_velocity_1e5_m_per_s": 3.49, "resistivity_times_mean_free_path_1e-16_ohm_m2": 9.87, "lowest_plasma_frequency_eV": 3.89, "highest_plasma_frequency_eV": 4.79, "resistivity_times_mean_free_path_along_best_axis_1e-16_ohm_m2": 8.39, "resistivity_times_mean_free_path_along_worst_axis_1e-16_ohm_m2": 11.2}, "ground_state": {"method": "r²SCAN", "program": "dft", "energy_above_hull_meV_per_atom": 67, "magnetic_order": "antiferromagnetic"}, "notes_on_the_results": {"notes": ["The plasma frequency is 4.79 eV along a, 4.38 along c and 3.89 along b, with a root mean square of 4.37. On their own k-mesh, these sums have 0.76 states per eV and atom at the Fermi level.", "The resistivity times λ is 8.39 × 10⁻¹⁶ Ω m² along a, 10.4 along c and 11.2 along b, with a harmonic mean of 9.87."]}, "run_times": {"this_property": ["r²SCAN single point with band energies, 53 runs (24 atoms, 270 k-points, spin-polarised): from 51 s (bands at 54 k-points) to 2.3 min (bands at 226 k-points) on 16 vCPUs, summing to 89 min.", "BoltzTraP2, band interpolation and Boltzmann transport, 5 runs (24 atoms): from 8 s (42 bands, 54 irreducible k-points) to 62 s (48 bands, 2,138 irreducible k-points) on 4 vCPUs (AMD EPYC), summing to 1.8 min.", "BoltzTraP2, band interpolation and Boltzmann transport (24 atoms, 48 bands, 5,646 irreducible k-points): 3.5 min on 32 vCPUs (AMD EPYC).", "Together these used 26 vCPU-hours."]}}